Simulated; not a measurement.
{"formula": "MgNi", "space_group": "P6_3/mmc", "property": "relaxed structure and formation energy", "method": {"name": "r²SCAN", "program": "dft", "known_error": "On alloys and other crystals with few anions or none in our tests, it missed measured formation enthalpies by 0.05 eV per atom and volumes by 1.5% on average. Its competing phases and elements may have used any of our builds. Put on one zero, their energies agreed within 0.13 meV per atom in nine of ten, but about one magnetic run in fifty ended in another state."}, "notes": ["A learned potential took the relaxation's first steps, and DFT finished it. No distortion of lower symmetry was looked for, except any that an order of spins or orbitals brings, so the crystal may be unstable against one.", "The hull is built from a list of measured and predicted phases of these elements, in the same method. Most of those were relaxed by a learned potential and then loosely by DFT, which in a few left the potential's cell as it was.", "In our tests the cohesive energies of 22 transition metals missed by 0.4 eV per atom on average, and a compound carries its elements' errors in proportion.", "The states at the Fermi level are averaged over about 0.1 eV.", "A label such as Mg1 counts that element's sites, in the structure's order.", "The formation energy is relative to hcp Mg and ferromagnetic fcc Ni."], "values": {"formation_energy_eV_per_atom": -0.098, "energy_above_hull_meV_per_atom": 47, "cohesive_energy_eV_per_atom": 3.28, "band_gap_eV": 0.0, "states_at_fermi_level_per_eV_per_atom": 0.64, "unenhanced_sommerfeld_coefficient_mJ_per_K2_per_mol_of_atoms": 1.52, "density_g_per_cm3": 4.83, "volume_Å3_per_atom": 14.26, "magnetic_order": "none", "dimensions_of_bonding": 3, "is_polar": false, "nearest_neighbours_Å": {"Ni–Ni": 2.36, "Mg–Ni": 2.5, "Mg–Mg": 2.83}, "neighbours": {"Mg1": "6 Ni at 2.50 Å and 6 Mg at 2.93 Å [icosahedron]", "Mg2": "7 Mg (1 at 2.83, 3 at 2.93 and 3 at 3.10 Å) and 9 Ni (6 at 2.87 and 3 at 2.90 Å)", "Ni": "4 Ni (2 at 2.36 and 2 at 2.63 Å) and 8 Mg (2 at 2.50, 4 at 2.87 and 2 at 2.90 Å) [icosahedron]"}, "lowest_mixture_of_other_formulas": [{"formula": "Mg2Ni", "space_group": "P6_222", "share_of_atoms": 0.5, "formation_energy_eV_per_atom": -0.123, "structure_is_from": "the Materials Project"}, {"formula": "MgNi2", "space_group": "P6_3/mmc", "share_of_atoms": 0.5, "formation_energy_eV_per_atom": -0.167, "structure_is_from": "the Materials Project"}], "energy_above_that_mixture_meV_per_atom": 47}, "structure": {"cell": {"a": 4.986, "c": 7.948}, "sites": [["Mg", "2a", 0, 0, 0], ["Mg", "4f", "1/3", "2/3", 0.0716], ["Ni", "6h", 0.8242, 0.6484, 0.25]], "relaxed_in": "r²SCAN", "before_relaxation": {"source": "a calculated one from the Alexandria database", "space_group": "P6_3/mmc", "cell": {"a": 5.047, "c": 7.976}, "sites": [["Mg", "2a", 0, 0, 0], ["Mg", "4f", "1/3", "2/3", 0.0711], ["Ni", "6h", 0.8244, 0.6488, 0.25]]}}, "notes_on_the_results": {"notes": ["Another structure of this formula, one built by analogy with a form of MgCo, in space group Fd-3m, lies 40 meV per atom below the crystal. That structure has a formation energy of −0.138 eV per atom and 14.9 Å³ per atom, and is listed with 24 atoms in its primitive cell. On its own mesh of k-points, that structure's gap is zero in r²SCAN.", "No lower state came from starting with parallel or opposed spins."]}, "run_times": {"relaxation_and_ground_state": ["The learned potential PET-OMat, first guess at the structure, which DFT may not use (12 atoms): 10 s on 4 vCPUs (AMD EPYC).", "r²SCAN single point, 10 runs (12 atoms): from 14 s (75 k-points, spin-polarised) to 72 s (245 k-points, spin-polarised, light settings) on 4 vCPUs (Intel Xeon), summing to 5.4 min.", "r²SCAN single point, 2 runs (24 atoms, 120 k-points, spin-polarised, light settings): 17 to 24 s each on 16 vCPUs (Intel Xeon).", "r²SCAN relaxation, 2 runs (12 atoms, 5 steps): 4 s (320 k-points) and 19 s (700 k-points) on 16 vCPUs.", "r²SCAN single point with band energies (12 atoms, 320 k-points, bands at 129 k-points): 11 s on 16 vCPUs (Intel Xeon).", "Together these used 42 vCPU-minutes."]}}